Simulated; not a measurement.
{"formula": "Na5CuF8", "space_group": "Cmmm", "property": "relaxed structure and formation energy", "method": {"name": "r²SCAN", "program": "dft", "known_error": "On oxides and halides in our tests, it missed measured formation enthalpies by 0.07 eV per atom and volumes by 1% on average. Its competing phases and elements may have used any of our builds. Put on one zero, their energies agreed within 0.13 meV per atom in nine of ten, but about one magnetic run in fifty ended in another state."}, "notes": ["The hull is built from a list of measured and predicted phases of these elements, in the same method. Most of those were relaxed by a learned potential and then loosely by DFT, which in a few left the potential's cell as it was.", "In our tests the cohesive energies of 22 transition metals missed by 0.4 eV per atom on average, and a compound carries its elements' errors in proportion.", "A label such as Na1 counts that element's sites, in the structure's order.", "The formation energy is relative to bcc Na, fcc Cu and F₂ molecules.", "r²SCAN can choose the wrong magnetic order, or give one to a crystal that really has none."], "caution": "Some of these results are doubtful; see the notes after them.", "values": {"formation_energy_eV_per_atom": -2.621, "energy_above_hull_meV_per_atom": 31, "cohesive_energy_eV_per_atom": 3.79, "band_gap_eV": 2.04, "gap_is_direct": false, "least_direct_gap_eV": 2.31, "density_g_per_cm3": 2.86, "volume_Å3_per_atom": 13.73, "magnetic_order": "ferromagnetic", "kind_of_order_is_decided_in_this_method": false, "net_moment_μB_per_formula_unit": 2.0, "dimensions_of_bonding": 3, "is_polar": false, "nearest_neighbours_Å": {"Cu–F": 1.89, "Na–F": 2.19}, "neighbours": {"Na1": "6 F (2 at 2.19 and 4 at 2.30 Å) [NaF₆ octahedron, angles 70 to 110°]", "Na2": "6 F (2 at 2.26, 2 at 2.32 and 2 at 2.36 Å) [NaF₆ octahedron, angles 70 to 103°]", "Cu": "6 F (4 at 1.89 and 2 at 1.91 Å) [CuF₆ octahedron]", "F1": "5 Na (1 at 2.19 and 4 at 2.26 Å)", "F2": "1 Cu at 1.91 Å and 4 Na at 2.36 Å", "F3": "1 Cu at 1.89 Å and 3 Na (1 at 2.30 and 2 at 2.32 Å)"}, "shortest_distances_of_other_pairs_Å": {"Na–Na": 3.15, "Na–Cu": 3.25}, "lowest_mixture_of_other_formulas": [{"formula": "Na3CuF6", "space_group": "P2_1/c", "share_of_atoms": 0.714, "formation_energy_eV_per_atom": -2.532, "structure_is_from": "the Materials Project"}, {"formula": "NaF", "space_group": "Fm-3m", "share_of_atoms": 0.286, "formation_energy_eV_per_atom": -2.951, "structure_is_from": "the Materials Project"}], "energy_above_that_mixture_meV_per_atom": 31}, "structure": {"cell": {"a": 6.486, "b": 9.132, "c": 6.491}, "sites": [["Na", "2a", 0, 0, 0], ["Na", "8m", 0.25, 0.25, 0.2429], ["Cu", "2d", 0, 0, 0.5], ["F", "4i", 0, 0.2393, 0], ["F", "4j", 0, 0.2091, 0.5], ["F", "8o", 0.2022, 0, 0.2902]], "relaxed_in": "r²SCAN", "before_relaxation": {"source": "a calculated one, made by putting other elements into a structure from the Materials Project or the Crystallography Open Database and relaxing it with the learned potential PET-OMat", "space_group": "Cmmm", "cell": {"a": 6.52, "b": 9.327, "c": 6.682}, "sites": [["Na", "2a", 0, 0, 0], ["Na", "8m", 0.25, 0.25, 0.2421], ["Cu", "2d", 0, 0, 0.5], ["F", "4i", 0, 0.2383, 0], ["F", "4j", 0, 0.2076, 0.5], ["F", "8o", 0.2046, 0, 0.2906]]}}, "notes_on_the_results": {"notes": ["DFT reaches this structure both by itself and after a learned potential has taken the relaxation's first steps. No distortion of lower symmetry was looked for, except any that an order of spins or orbitals brings, so the crystal may be unstable against one.", "Another state ties with parallel spins, which are shown by convention.", "The lowest orders that were compared lie within 1 meV per magnetic atom of each other, so in this method the crystal would order only below about 10 K, if at all, unless other pairs of spins couple more strongly.", "Through its 6 F, Na1 shares edges with 8 Na and 2 Cu. Through its 6 F, Na2 shares edges with 6 Na and 2 Cu, and corners with 6 Na (Na–F–Na 158 to 175°). Through its 6 F, Cu shares edges with 10 Na.", "Learned potentials relaxed some other structures of this formula and put them higher, and DFT didn't calculate them, so one may still be lower.", "The magnetic order is undecided, since the lowest states are too close to rank with confidence.", "The band gap runs from the top of the valence bands at Γ in the majority spin to the bottom of the conduction bands at the zone-boundary point k = (0, 1, 0) in the other. The least direct gap within one spin lies at the zone-boundary point k = (0, 1, 0). Here k is in the reciprocal axes of the conventional cell.", "Without a U, the gap in r²SCAN of a compound with moments on an open d shell can be several times too narrow."]}, "run_times": {"relaxation_and_ground_state": ["The learned potential PET-MAD, first guess at the structure, which DFT may not use (14 atoms): 15 s on 4 vCPUs (Intel Xeon).", "r²SCAN single point, 10 runs: from 6 s (14 atoms, 36 k-points, light settings) to 20 s (28 atoms, 24 k-points, spin-polarised, light settings) on 4 vCPUs (Intel Xeon), summing to 1.9 min.", "r²SCAN single point, 4 runs (spin-polarised): from 9 s (28 atoms, 24 k-points, light settings) to 25 s (28 atoms, 32 k-points, light settings) on 16 vCPUs, summing to 57 s.", "r²SCAN relaxation, 2 runs (14 atoms, spin-polarised): 10 s (36 k-points, 5 steps) and 21 s (90 k-points, 7 steps) on 16 vCPUs (Intel Xeon).", "r²SCAN single point with band energies, 2 runs (14 atoms, 192 k-points, spin-polarised): 14 s (bands at 76 k-points) and 14 s (bands at 8 k-points) on 16 vCPUs (Intel Xeon).", "Together these used 40 vCPU-minutes."]}}